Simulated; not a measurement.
{"material": "amorphous Hf₅₂Y₄₈ oxide", "family": "amorphous high-κ oxides", "design": {"base": "Y", "second": "Hf", "second_percent": 52, "third": null, "third_percent": 0, "fourth": null, "fourth_percent": 0, "nitrogen": 0}, "nominal_atomic_percent": {"Hf": 18.84, "O": 63.77, "Y": 17.39}, "method": "One cell of this glass, which learned potentials quenched from the melt and DFT then relaxed. One cell's values scatter about the glass's. Springs kept the hot anions from pairing. So fast a quench leaves more disorder than a real glass has, and the composition may really crystallise or unmix. VASP then calculated the cells in r²SCAN+rVV10 at one k-point, without spin. A cell counts as relaxed if no force is over 0.15 eV/Å. A learned potential proposes how the ions follow a strain or a field, and directions in which it slides are pinned. That can leave one cell's modulus a fifth too high. The moduli are Voigt's averages, an upper bound. Neighbours are counted within 1.32 times the cation's usual distance to its three nearest anions, and their means are over the cations. The mean bond length averages each kind of bond's median. The formation energy is from the elements' crystals and molecules, whose runs had their own cutoff and k-meshes, with no correction. The electrons' responses are plain r²SCAN's. The spectrum is of independent electrons on a finer mesh, with the empty bands raised by HSE06's shift. Tauc's line is fitted where α is 30,000 to 200,000 per cm, and no gap is given where it ends well below the cells' lowest transitions. The index is at 633 nm, from ε∞ in a finite field, with that spectrum's dispersion.", "check_against_measurements": {"summary": "Against measurements on dense films and bulk glasses of oxides and oxynitrides, this method's mean error, and its root-mean-square error in a change, were: density 1% low and 5% (45 cases); Young's modulus 18% low and 21% (29 cases); index 1% high and 3% (34 cases); dielectric constant κ 3% low and 37% (76 cases); Tauc gap 13% low and 23% (31 cases, and 1 with no value). Over amorphous materials of all sorts, they were 1% high and 2% for 50 bond lengths, and 1% high and 13% for 53 coordination numbers. No formation energy or thermal conductivity was compared.", "properties": {"density": {"bar": "met", "least_change_taken_as_resolved": "12%"}, "Young's modulus": {"bar": "missed, with an error in a change of 21% (23% among films), against a bar of 11% and 64% for predicting no change", "least_change_taken_as_resolved": "26%"}, "refractive index": {"bar": "missed, with an error in a change of 4.1% among films, against a bar of 3.5% and 19% for predicting no change", "least_change_taken_as_resolved": "7%"}, "dielectric constant κ": {"bar": "missed, with an error in a change of 37% (45% among films), against a bar of 15% and 90% for predicting no change", "least_change_taken_as_resolved": "57%"}, "Tauc gap": {"bar": "missed, with an error in a change of 23%, against a bar of 9% and 39% for predicting no change", "least_change_taken_as_resolved": "26%"}, "mean bond length": {"bar": "missed, with an error in a change of 2.7% among films, against a bar of 2% and 22% for predicting no change", "least_change_taken_as_resolved": "4%"}, "mean coordination number": {"bar": "missed, with an error in a change of 13% (15% among films), against a bar of 10% and 69% for predicting no change", "least_change_taken_as_resolved": "17%"}}}, "atoms_in_the_cell": {"Hf": 19, "O": 65, "Y": 18}, "density_g_per_cm3": 7.366, "youngs_modulus_gpa": 141.138, "mean_coordination": 6.324, "mean_bond_length_angstrom": 2.193, "formation_energy_ev_per_atom": -3.804, "static_dielectric_constant": 17.665, "refractive_index": 2.033, "tauc_gap_ev": 5.57, "bulk_modulus_gpa": 123.27, "shear_modulus_gpa": 53.904, "electronic_dielectric_constant": 4.016, "hse06_gap_between_levels_at_gamma_ev": 5.294, "failures": [], "structure_from_the_learned_potential": {"cubic_cell_side_angstrom": 11.121, "positions_angstrom": {"Hf": [[0.403, 1.07, 6.923], [6.083, 1.008, 3.33], [0.299, 5.58, 10.954], [1.609, 7.267, 4.373], [5.951, 4.73, 7.228], [5.667, 7.722, 8.953], [6.056, 2.303, 10.708], [1.339, 1.133, 1.402], [8.433, 8.289, 10.81], [7.647, 9.184, 3.024], [7.993, 2.07, 8.014], [3.105, 7.526, 0.376], [7.851, 7.157, 5.802], [11.081, 8.948, 2.007], [6.294, 5.715, 1.245], [4.78, 8.119, 3.673], [3.447, 1.024, 9.173], [0.802, 10.148, 10.018], [11.097, 7.114, 7.923]], "O": [[7.899, 1.551, 10.12], [7.121, 6.372, 7.699], [7.033, 4.012, 0.225], [4.823, 8.823, 7.534], [9.94, 2.53, 7.844], [10.476, 1.894, 0.671], [9.296, 8.005, 6.955], [1.496, 4.064, 10.241], [1.979, 0.046, 6.178], [7.46, 10.945, 4.34], [0.696, 2.672, 5.803], [5.104, 0.525, 10.166], [4.505, 0.797, 7.481], [0.935, 9.245, 3.775], [6.336, 7.396, 2.49], [0.505, 5.482, 4.626], [0.16, 10.616, 0.85], [0.582, 7.146, 2.639], [0.662, 1.043, 3.342], [9.638, 9.806, 10.204], [5.021, 4.496, 2.212], [4.529, 6.041, 0.185], [9.944, 6.927, 9.995], [9.436, 10.232, 2.612], [8.774, 7.982, 4.154], [4.547, 0.455, 4.736], [1.259, 8.487, 0.153], [10.933, 0.423, 8.791], [2.981, 0.076, 1.841], [3.345, 8.909, 4.951], [2.023, 5.907, 0.842], [10.696, 4.841, 1.633], [10.06, 0.095, 6.09], [9.371, 7.866, 1.51], [4.712, 5.89, 8.438], [7.76, 3.406, 6.481], [1.748, 1.008, 10.507], [3.45, 6.515, 3.954], [4.169, 3.029, 10.058], [0.376, 9.059, 8.324], [4.146, 3.987, 6.684], [7.392, 9.668, 0.893], [7.951, 5.091, 2.428], [2.897, 3.094, 4.239], [7.131, 6.694, 10.645], [10.046, 5.423, 7.8], [5.622, 1.39, 1.381], [7.402, 8.803, 9.051], [3.655, 8.482, 1.976], [5.618, 9.975, 2.886], [8.846, 5.582, 5.127], [8.043, 1.675, 2.45], [6.349, 8.471, 5.059], [6.19, 5.494, 5.333], [9.7, 3.135, 4.048], [4.525, 8.57, 10.409], [1.868, 2.993, 1.717], [2.13, 2.303, 8.071], [5.838, 2.708, 4.323], [2.618, 10.283, 9.055], [6.684, 3.495, 8.759], [1.33, 7.447, 6.396], [7.537, 0.27, 7.382], [1.462, 6.32, 9.053], [9.894, 4.188, 10.38]], "Y": [[2.511, 10.742, 3.958], [4.389, 4.54, 4.273], [9.587, 0.808, 4.03], [4.888, 10.301, 0.808], [7.6, 3.911, 4.265], [8.392, 5.332, 9.347], [9.016, 3.476, 1.247], [9.795, 6.192, 3.162], [8.988, 0.231, 0.628], [10.157, 4.106, 6.157], [5.8, 10.489, 6.293], [9.229, 9.942, 7.942], [2.601, 9.173, 7.136], [0.872, 3.454, 3.612], [0.1, 2.483, 9.768], [3.358, 1.997, 6.038], [3.341, 4.169, 0.753], [2.892, 4.571, 8.574]]}}, "structure_relaxed_by_dft": {"cubic_cell_side_angstrom": 11.079, "positions_angstrom": {"Hf": [[0.399, 1.071, 6.91], [6.038, 1.006, 3.299], [0.317, 5.576, 10.934], [1.606, 7.249, 4.366], [5.935, 4.7, 7.191], [5.664, 7.684, 8.907], [6.035, 2.302, 10.635], [1.333, 1.122, 1.396], [8.398, 8.262, 10.768], [7.605, 9.149, 3.024], [7.967, 2.06, 7.984], [3.078, 7.484, 0.337], [7.808, 7.123, 5.778], [11.035, 8.904, 2.006], [6.271, 5.698, 1.228], [4.751, 8.085, 3.648], [3.433, 1.028, 9.14], [0.794, 10.117, 9.987], [11.053, 7.096, 7.913]], "O": [[7.91, 1.567, 10.077], [7.11, 6.334, 7.677], [7.02, 4.019, 0.193], [4.821, 8.782, 7.485], [9.908, 2.52, 7.797], [10.451, 1.89, 0.676], [9.27, 7.946, 6.946], [1.506, 4.068, 10.21], [1.962, 0.03, 6.162], [7.417, 10.918, 4.33], [0.709, 2.648, 5.756], [5.114, 0.519, 10.101], [4.47, 0.797, 7.441], [0.909, 9.205, 3.782], [6.319, 7.374, 2.471], [0.494, 5.459, 4.627], [0.149, 10.575, 0.853], [0.588, 7.106, 2.628], [0.658, 1.03, 3.329], [9.606, 9.766, 10.172], [5.022, 4.482, 2.215], [4.508, 5.998, 0.157], [9.895, 6.908, 9.96], [9.395, 10.189, 2.608], [8.751, 7.958, 4.151], [4.5, 0.452, 4.701], [1.218, 8.426, 0.164], [10.881, 0.426, 8.775], [2.976, 0.054, 1.815], [3.312, 8.856, 4.925], [2.029, 5.869, 0.888], [10.676, 4.804, 1.655], [10.016, 0.085, 6.074], [9.326, 7.833, 1.505], [4.701, 5.873, 8.396], [7.713, 3.419, 6.471], [1.743, 1.003, 10.462], [3.432, 6.483, 3.922], [4.143, 3.005, 10.003], [0.37, 9.04, 8.289], [4.123, 3.974, 6.649], [7.347, 9.64, 0.889], [7.92, 5.085, 2.413], [2.883, 3.083, 4.189], [7.085, 6.684, 10.584], [10.066, 5.366, 7.802], [5.578, 1.422, 1.36], [7.387, 8.782, 9.0], [3.637, 8.428, 1.945], [5.575, 9.945, 2.877], [8.809, 5.556, 5.115], [7.996, 1.664, 2.428], [6.332, 8.445, 5.017], [6.168, 5.496, 5.307], [9.654, 3.12, 4.022], [4.515, 8.526, 10.353], [1.856, 2.98, 1.692], [2.084, 2.29, 8.048], [5.802, 2.688, 4.331], [2.622, 10.225, 9.046], [6.62, 3.446, 8.728], [1.341, 7.389, 6.398], [7.504, 0.273, 7.348], [1.493, 6.361, 9.089], [9.874, 4.189, 10.36]], "Y": [[2.493, 10.703, 3.94], [4.368, 4.529, 4.268], [9.547, 0.794, 4.031], [4.878, 10.246, 0.783], [7.562, 3.893, 4.239], [8.366, 5.3, 9.321], [8.985, 3.458, 1.244], [9.758, 6.167, 3.162], [8.952, 0.236, 0.635], [10.138, 4.094, 6.121], [5.776, 10.462, 6.256], [9.19, 9.905, 7.912], [2.599, 9.129, 7.124], [0.854, 3.454, 3.567], [0.105, 2.49, 9.731], [3.311, 1.998, 6.0], [3.344, 4.14, 0.76], [2.891, 4.577, 8.548]]}}, "run_times": ["melt and quench on the learned potential PET-MAD-S 1.6 (with VASP's single points, to correct its pressure), 6 runs (97 to 102 atoms): 5,295 to 11,598 s each on 4 vCPUs (AMD EPYC).", "r²SCAN+rVV10 relaxation in VASP, 6 runs (97 to 102 atoms): 322 to 603 s each on 16 vCPUs (AMD EPYC, Intel Xeon).", "r²SCAN response to a field in VASP, 4 runs (97 to 102 atoms): 1,390 to 2,617 s each on 16 vCPUs (AMD EPYC).", "r²SCAN+rVV10 force constants in VASP, 4 runs (97 to 102 atoms): 627 to 921 s each on 16 vCPUs (AMD EPYC).", "r²SCAN+rVV10 elastic constants in VASP, 6 runs (97 to 102 atoms): 1,072 to 1,999 s each on 16 vCPUs (AMD EPYC, Intel Xeon).", "HSE06 levels in VASP, 4 runs (97 to 102 atoms): 266 to 376 s each on 16 vCPUs (AMD EPYC, Intel Xeon).", "r²SCAN optical spectrum in VASP, 4 runs (97 to 102 atoms): 700 to 876 s each on 16 vCPUs (AMD EPYC, Intel Xeon)."]}